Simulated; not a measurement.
{"formula": "Ca2Pt4Ga3Bi", "space_group": "P-4m2", "property": "relaxed structure and formation energy", "method": {"name": "r²SCAN", "program": "dft", "known_error": "On alloys and other crystals with few anions or none in our tests, it missed measured formation enthalpies by 0.05 eV per atom and volumes by 1.5% on average. Its competing phases and elements may have used any of our builds. Put on one zero, their energies agreed within 0.13 meV per atom in nine of ten, but about one magnetic run in fifty ended in another state."}, "notes": ["The values with spin–orbit coupling rest on a further run, with no atom moved. All the others leave it out. In our tests on four compounds of Pb, formation energies lay 0.12 eV per atom below measured enthalpies on average without the coupling, and 0.03 below with it.", "The hull is built from a list of measured and predicted phases of these elements, in the same method. Most of those were relaxed by a learned potential and then loosely by DFT, which in a few left the potential's cell as it was.", "In our tests the cohesive energies of 22 transition metals missed by 0.4 eV per atom on average, and a compound carries its elements' errors in proportion.", "Without spin–orbit coupling, which lowers free atoms of Tl, Pb, Bi and Po, the cohesive energy is too high.", "The states at the Fermi level are averaged over about 0.1 eV.", "A label such as Pt1 counts that element's sites, in the structure's order.", "Our list of phases has no other structure of this formula, so none was compared."], "structure": {"cell": {"a": 4.219, "c": 11.195}, "sites": [["Ca", "2g", 0, 0.5, 0.2404], ["Pt", "1a", 0, 0, 0], ["Pt", "1b", 0.5, 0.5, 0], ["Pt", "2g", 0, 0.5, 0.6587], ["Ga", "1c", 0.5, 0.5, 0.5], ["Ga", "2g", 0, 0.5, 0.8749], ["Bi", "1d", 0, 0, 0.5]], "relaxed_in": "r²SCAN", "before_relaxation": {"source": "a calculated one from the Alexandria database", "space_group": "P-4m2", "cell": {"a": 4.226, "c": 11.454}, "sites": [["Ca", "2g", 0, 0.5, 0.2401], ["Pt", "1a", 0, 0, 0], ["Pt", "1b", 0.5, 0.5, 0], ["Pt", "2g", 0, 0.5, 0.6595], ["Ga", "1c", 0.5, 0.5, 0.5], ["Ga", "2g", 0, 0.5, 0.8734], ["Bi", "1d", 0, 0, 0.5]]}}, "values": {"formation_energy_eV_per_atom": -0.806, "energy_above_hull_meV_per_atom": 90, "cohesive_energy_eV_per_atom": 4.57, "band_gap_eV": 0.0, "states_at_fermi_level_per_eV_per_atom": 0.37, "unenhanced_sommerfeld_coefficient_mJ_per_K2_per_mol_of_atoms": 0.88, "density_g_per_cm3": 10.65, "volume_Å3_per_atom": 19.93, "magnetic_order": "none", "formation_energy_with_spin_orbit_eV_per_atom": -0.763, "band_gap_with_spin_orbit_eV": 0.0, "states_at_fermi_level_with_spin_orbit_per_eV_per_atom": 0.4, "dimensions_of_bonding": 3, "is_polar": false, "nearest_neighbours_Å": {"Pt–Ga": 2.42, "Pt–Bi": 2.76, "Ca–Pt": 3.19}, "neighbours": {"Ca": "8 Pt (4 at 3.19 and 4 at 3.42 Å), 6 Ga (4 at 3.25 and 2 at 3.59 Å) and 2 Bi at 3.59 Å", "Pt1 and Pt2": "4 Ga at 2.53 Å, 4 Pt at 2.98 Å and 4 Ca at 3.42 Å [distorted cuboctahedron]", "Pt3": "3 Ga (1 at 2.42 and 2 at 2.76 Å), 2 Bi at 2.76 Å and 4 Ca at 3.19 Å", "Ga1": "4 Pt at 2.76 Å, 4 Bi at 2.98 Å and 4 Ca at 3.59 Å [distorted cuboctahedron]", "Ga2": "5 Pt (1 at 2.42 and 4 at 2.53 Å) and 4 Ca at 3.25 Å", "Bi": "4 Pt at 2.76 Å, 4 Ga at 2.98 Å and 4 Ca at 3.59 Å [distorted cuboctahedron]"}, "lowest_mixture_of_other_formulas": [{"formula": "CaPt3Ga2", "space_group": "P6/mmm", "share_of_atoms": 0.6, "formation_energy_eV_per_atom": -0.938, "structure_is_from": "OQMD"}, {"formula": "CaPt2Ga2", "space_group": "P4/nmm", "share_of_atoms": 0.25, "formation_energy_eV_per_atom": -0.955, "structure_is_from": "OQMD"}, {"formula": "CaBi", "space_group": "P6_3/mmc", "share_of_atoms": 0.1, "formation_energy_eV_per_atom": -0.939, "structure_is_by_analogy": true}, {"formula": "Bi", "share_of_atoms": 0.05}], "energy_above_that_mixture_meV_per_atom": 90}, "notes_on_the_results": {"notes": ["DFT reaches this structure both by itself and after a learned potential has taken the relaxation's first steps. No distortion of lower symmetry was looked for, except any that an order of spins or orbitals brings, so the crystal may be unstable against one.", "The formation energy is relative to fcc Ca, fcc Pt, α-Ga and rhombohedral Bi.", "No lower state came from starting with parallel or opposed spins. The first, coarse run had moments, which died in the relaxation."]}, "run_times": {"relaxation_and_ground_state": ["The learned potential PET-MAD, first guess at the structure, which DFT may not use (10 atoms): 12 s on 4 vCPUs (AMD EPYC).", "r²SCAN single point, 14 runs (10 atoms): from 8 s (196 k-points, light settings) to 47 s (432 k-points) on 4 vCPUs, summing to 6.2 min.", "r²SCAN single point, 3 runs (20 atoms, spin-polarised, light settings): from 27 s (98 k-points) to 50 s (96 k-points) on 16 vCPUs, summing to 1.7 min.", "r²SCAN relaxation, 5 runs (10 atoms): from 9 s (196 k-points, 5 steps) to 32 s (432 k-points, 8 steps) on 16 vCPUs (AMD EPYC), summing to 85 s.", "r²SCAN relaxation (10 atoms, 100 k-points, 4 steps): 29 s on 4 vCPUs (Intel Xeon).", "r²SCAN single point with band energies (10 atoms, 256 k-points, bands at 121 k-points): 12 s on 16 vCPUs (AMD EPYC).", "r²SCAN single point with density of states (10 atoms, 147 k-points, 1,176-point k-mesh for the density of states): 13 s on 16 vCPUs (AMD EPYC).", "r²SCAN+SOC single point with density of states (10 atoms, 147 k-points, 1,176-point k-mesh for the density of states): 59 s on 16 vCPUs (AMD EPYC).", "Together these used 1.7 vCPU-hours."]}}